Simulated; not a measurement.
{"formula": "Nb2MoIn", "space_group": "P4/mmm", "property": "Bader charges", "method": {"name": "r²SCAN, with Bader's analysis of the density", "program": "our DFT code", "known_error": "In our tests on over 100 crystals, our DFT code's and VASP's mean charges of an element differed by 0.01 e in the median, and by about 0.3 e at most, in perchlorates, where our DFT code's match a calculation with all the electrons."}, "notes": ["A Bader charge is not an oxidation state: in a salt it's usually smaller, and in an alloy it also counts how the atoms share the space.", "Our own script averages the atoms' charges, and gives any maximum of the density on a bond between two like atoms of a non-metal or metalloid to those atoms.", "Electrons between the atoms, as in an electride, count as an atom's unless the density has a maximum there."], "structure": {"cell": {"a": 3.362, "c": 6.436}, "sites": [["Nb", "2g", 0, 0, 0.2232], ["Mo", "1c", 0.5, 0.5, 0], ["In", "1d", 0.5, 0.5, 0.5]], "relaxed_in": "r²SCAN", "starting_structure": "a calculated one from the Alexandria database"}, "values": {"mean_charges_e": {"Nb": 0.54, "Mo": -0.49, "In": -0.59}, "mean_basin_volumes_Å3": {"Nb": 16.5, "Mo": 18.3, "In": 21.4}}, "ground_state": {"method": "r²SCAN", "program": "our DFT code", "energy_above_hull_meV_per_atom": 72, "magnetic_order": "none"}, "run_times": {"this_property": ["Our DFT code, r²SCAN single point with Bader charges (4 atoms, 2,744 k-points): 48 s on 4 vCPUs (Intel Xeon)."]}}